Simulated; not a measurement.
{"formula": "Se2S", "space_group": "P2_1", "property": "dielectric response", "method": {"name": "r²SCAN perturbation theory for the field, and r²SCAN+rVV10 finite displacements for the vibrations, at 0 K", "program": "dft", "known_error": "In our tests against measurements, in r²SCAN, electronic permittivities of main-group and closed-shell compounds were typically 4% too high (65 crystals), and static ones under 20 were 4% off (85, mostly measured at room temperature)."}, "notes": ["The indices and the reflectance, at normal incidence, hold well below the gap and above the vibrations, and the polarisability is by Clausius and Mossotti's relation. A single permittivity is a mean over directions, and the single index and the reflectance follow from the mean electronic permittivity. The principal indices are listed lowest first, and the birefringence is their spread.", "Tensors have x along a and y in the plane of a and b, and a Born tensor is that of the atom at its site's listed position, with a row for each direction of the field. An element's sites are numbered in the structure's order.", "The listed frequencies are harmonic, at Γ and transverse, with each degenerate set given once. Stability away from Γ wasn't calculated.", "The static permittivity is for a cell that keeps its shape, so it leaves out any part from a piezoelectric strain.", "The remaining notes are on the crystal's structure and ground state.", "The gap in r²SCAN+rVV10 is typically 20 to 30% too narrow, by our tests."], "caution": "The crystal's structure or ground state is in some doubt; see the notes after the results.", "structure": {"cell": {"a": 4.089, "b": 8.247, "c": 4.764, "beta": 89.32}, "sites": [["Se", "2a", -0.0172, 0, 0.4269], ["Se", "2a", 0.3748, 0.6044, 0.2187], ["S", "2a", -0.0367, 0.197, 0.1092]], "relaxed_in": "r²SCAN+rVV10", "starting_structure": "a calculated one from the Alexandria database"}, "values": {"static_permittivity": 8.54, "electronic_permittivity": 7.6, "ionic_permittivity": 0.94, "refractive_index": 2.76, "principal_refractive_indices": [2.256, 2.617, 3.295], "birefringence": 1.039, "reflectance_below_the_gap": 0.219, "electronic_polarisability_Å3_per_formula_unit": 13.2, "static_permittivity_tensor": [[7.88, 0, 0.49], [0, 5.76, 0], [0.49, 0, 12.0]], "electronic_permittivity_tensor": [[6.88, 0, 0.33], [0, 5.09, 0], [0.33, 0, 10.8]], "born_charges_e": [{"site": "Se1", "mean": -0.1, "tensor": [[-0.71, 0.14, -0.14], [-0.1, 0.41, -0.48], [-0.12, -0.78, 0]]}, {"site": "Se2", "mean": 0.79, "tensor": [[1.72, -0.04, 0.19], [-0.08, -0.21, -0.5], [0.3, -0.89, 0.87]]}, {"site": "S", "mean": -0.69, "tensor": [[-1.0, -0.29, -0.05], [-0.12, -0.2, -0.4], [-0.18, -0.4, -0.87]]}], "infrared_active_frequencies_cm-1": [29, 36, 65, 98, 98, 154, 159, 182, 182, 233, 234, 328, 329, 349, 350], "permittivity_that_each_adds": [0.05, 0.1, 0.01, 0.02, 0.28, 0.05, 0.02, 0.01, 0.2, 0.01, 0.04, 0.01, 0.12, 0.0, 0.02], "other_optical_frequencies_cm-1": [], "highest_polar_longitudinal_frequency_cm-1": 352}, "ground_state": {"method": "r²SCAN+rVV10", "program": "dft", "energy_above_hull_meV_per_atom": 41, "magnetic_order": "none"}, "notes_on_the_results": {"notes": ["Of the 0.94 that the ions add to the mean permittivity, 0.28 comes from the vibration at 98 cm⁻¹ (kinetic energy 80% Se and 20% S), 0.20 from that at 182 cm⁻¹ (67% S and 33% Se) and 0.12 from that at 329 cm⁻¹ (75% S and 25% Se). The polar vibrations' mean frequency, weighted by what each adds and taken over inverse squares, is 72 cm⁻¹.", "The lowest optical vibration's kinetic energy is 82% Se and 18% S, and the highest one's 74% S and 26% Se.", "The remaining notes are on the crystal's structure and ground state.", "Another structure of this formula, one built by analogy with a form of TeSe₂, in space group C2, lies 6 meV per atom below the crystal."]}, "run_times": {"this_property": ["r²SCAN+rVV10 finite-difference Γ-point phonons with their ground state (6 atoms, 108 k-points): 54 s on 16 vCPUs (AMD EPYC).", "r²SCAN DFPT permittivity and Born charges with their ground state (6 atoms, 108 k-points, further k-points of its own for the field's response): 41 s on 16 vCPUs (AMD EPYC).", "Together these used 25 vCPU-minutes."]}}